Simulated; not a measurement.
{"formula": "SrS", "space_group": "Fm-3m", "property": "the gap in a hybrid whose share of exact exchange follows the crystal's screening", "method": {"name": "a dielectric-dependent hybrid, starting from the crystal as relaxed in r²SCAN+rVV10", "program": "dft", "run_in": "DD-r²SCANH with spin–orbit coupling", "in_general": "DD-r²SCANH is r²SCAN with a share 1/ε∞ of exact exchange at every range. Elements beyond Ni bring spin–orbit coupling, except beside some lanthanides. Zero-point motion, narrowing wide gaps by up to 1 eV, is omitted. Allowing for both, over 39 solids (Riemelmoser et al., 2026, Nat. Commun. 17, 8323) its mean error was 0.1 eV for gaps under 4.5 eV and 0.4 above. HSE06 rivals it only below 2 eV. The DFT code gives the permittivity and the levels, and our own scripts find the band edges among them.", "caveats": ["This hybrid has no fitted number, but its authors chose r²SCAN as its base by agreement with measured band gaps, and this crystal may have been among those compared."]}, "notes": ["That share is the inverse of the electronic permittivity, which by perturbation theory in r²SCAN is 4.29."], "values": {"band_gap_by_DD-r²SCANH_in_eV": 4.25, "excess_of_the_least_direct_gap_over_the_band_gap_by_DD-r²SCANH_in_eV": 0.53, "electronic_permittivity_by_r²SCAN": 4.29}, "structure": {"cell": {"a": 6.017}, "sites": [["Sr", "4a", 0, 0, 0], ["S", "4b", 0.5, 0.5, 0.5]], "relaxed_in": "r²SCAN+rVV10", "starting_structure": "a measured one from the Crystallography Open Database"}, "notes_on_the_results": {"notes": ["The DFT code calculated the crystal as relaxed in r²SCAN+rVV10, with no atom moved, in the dielectric-dependent hybrid DD-r²SCANH, which here is r²SCAN with 23.3% exact exchange at every range.", "Band gap in DD-r²SCANH, with spin–orbit coupling: 4.25 eV, indirect, from Γ to X. The least direct gap is 4.77 eV, at X. Without the coupling the band gap is 4.29 eV."]}, "run_times": {"this_calculation": ["r²SCAN DFPT permittivity and Born charges with their ground state (2 atoms, 6×6×6 k-mesh, 6×6×6 k-mesh for the field's response in a reduced basis): 9 s on 4 vCPUs (Intel Xeon).", "r²SCAN-based global hybrid single point (2 atoms, 6×6×6 k-mesh): 15 s on 16 vCPUs (Intel Xeon).", "r²SCAN+SOC single point with band energies (2 atoms, 5×5×5 k-mesh, with a search for the band edges over many further k-points): 4 s on 4 vCPUs (Intel Xeon).", "r²SCAN-based global hybrid+SOC single point (2 atoms, 6×6×6 k-mesh): 25 s on 16 vCPUs (Intel Xeon).", "Together these used 12 vCPU-minutes."]}}